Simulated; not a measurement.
{"formula": "CsTlGeBr2Cl2", "space_group": "I4mm", "property": "relaxed structure and formation energy", "method": {"name": "r²SCAN+rVV10", "program": "our DFT code"}, "notes": ["A learned potential took the relaxation's first steps, and DFT finished it. No distortion of lower symmetry was looked for, except any that an order of spins or orbitals brings, so the crystal may be unstable against one.", "The values with spin–orbit coupling rest on a further run, with no atom moved. All the others leave it out. In our tests on six compounds, our DFT code and VASP differed by 0.01 eV per atom on average in the coupling's effect on the formation energy.", "The hull is built from a list of measured and predicted phases of these elements, in the same method. Most of those were relaxed by a learned potential and then loosely by DFT, which in a few left the potential's cell as it was.", "Without spin–orbit coupling, which lowers free atoms of Tl, Pb, Bi and Po, the cohesive energy is too high.", "A label such as Br1 counts that element's sites, in the structure's order.", "Our list of phases has no other structure of this formula, so none was compared.", "Without spin–orbit coupling, the gap in r²SCAN+rVV10 of a halide of Tl or Pb is typically about 10% too narrow."], "structure": {"cell": {"a": 5.188, "c": 17.107}, "sites": [["Cs", "2a", 0, 0, 0], ["Tl", "2a", 0, 0, 0.277], ["Ge", "2a", 0, 0, 0.642], ["Br", "2a", 0, 0, 0.4619], ["Br", "2a", 0, 0, 0.7952], ["Cl", "4b", 0, 0.5, 0.1429]], "relaxed_in": "r²SCAN+rVV10", "before_relaxation": {"source": "a calculated one from the Open Quantum Materials Database", "space_group": "I4mm", "cell": {"a": 5.29, "c": 17.392}, "sites": [["Cs", "2a", 0, 0, 0], ["Tl", "2a", 0, 0, 0.2812], ["Ge", "2a", 0, 0, 0.6416], ["Br", "2a", 0, 0, 0.4659], ["Br", "2a", 0, 0, 0.7956], ["Cl", "4b", 0, 0.5, 0.1431]]}}, "values": {"formation_energy_eV_per_atom": -1.287, "energy_above_hull_meV_per_atom": 42, "cohesive_energy_eV_per_atom": 3.11, "band_gap_eV": 1.71, "gap_is_direct": true, "least_direct_gap_eV": 1.71, "density_g_per_cm3": 4.62, "volume_Å3_per_atom": 32.89, "magnetic_order": "none", "formation_energy_with_spin_orbit_eV_per_atom": -1.259, "band_gap_with_spin_orbit_eV": 1.65, "least_direct_gap_with_spin_orbit_eV": 1.65, "dimensions_of_bonding": 3, "is_polar": true, "nearest_neighbours_Å": {"Ge–Cl": 2.59, "Ge–Br": 2.62, "Tl–Br": 3.16, "Cs–Br": 3.5}, "neighbours": {"Cs": "5 Br (1 at 3.50 and 4 at 3.73 Å) and 4 Cl at 3.56 Å", "Tl": "5 Br (1 at 3.16 and 4 at 3.68 Å)", "Ge": "4 Cl at 2.59 Å and 2 Br at 2.62 and 3.08 Å [GeCl₄Br₂ octahedron, uneven bonds]", "Br1": "1 Ge at 3.08 Å, 1 Tl at 3.16 Å (Ge–Br–Tl 180°) and 4 Cs at 3.73 Å", "Br2": "1 Ge at 2.62 Å, 1 Cs at 3.50 Å and 4 Tl at 3.68 Å", "Cl": "2 Ge at 2.59 Å (179° apart) and 2 Cs at 3.56 Å"}, "shortest_distances_of_other_pairs_Å": {"Tl–Cl": 3.46}, "lowest_mixture_of_other_formulas": [{"formula": "CsGeCl3", "space_group": "R3m", "share_of_atoms": 0.476, "formation_energy_eV_per_atom": -1.599, "structure_is_from": "the Materials Project"}, {"formula": "TlBr", "space_group": "Pm-3m", "share_of_atoms": 0.286, "formation_energy_eV_per_atom": -0.954, "structure_is_from": "the Materials Project"}, {"formula": "CsGeBr3", "space_group": "R3m", "share_of_atoms": 0.238, "formation_energy_eV_per_atom": -1.239, "structure_is_from": "the Materials Project"}], "energy_above_that_mixture_meV_per_atom": 42}, "notes_on_the_results": {"notes": ["Through its 5 Br, Tl shares edges with 4 Tl, and corners with 4 Tl (Tl–Br–Tl 170°) and 5 Ge. Through its 2 Br and 4 Cl, Ge shares corners with 5 Tl and 4 Ge (Ge–Cl–Ge 179°). That count leaves out Cs.", "The formation energy is relative to bcc Cs, hcp Tl, diamond Ge, solid Br₂ and Cl₂ molecules.", "No moments survive from a start with parallel spins.", "The band gap is direct, at the zone-boundary point k = (0.5, 0.5, 0). The valence bands are as high at the zone-boundary point k = (0.5, 0.5, 0.5), to within 0.01 eV. Here k is in the reciprocal axes of the conventional cell."], "on_the_method": {"known_error": "On compounds with a large volume per atom in our tests, it missed measured formation enthalpies by 0.06 eV per atom and volumes by 1.7% on average. Its competing phases and elements may have used any of our builds. Put on one zero, their energies agreed within 0.13 meV per atom in nine of ten, but about one magnetic run in fifty ended in another state."}}, "run_times": {"relaxation_and_ground_state": ["The learned potential PET-MAD, first guess at the structure, which DFT may not use (7 atoms): 10 s on 4 vCPUs (AMD EPYC).", "Our DFT code, r²SCAN+rVV10 single point, 2 runs (7 atoms): 7 s (32 k-points) and 12 s (36 k-points, spin-polarised) on 4 vCPUs (Intel Xeon).", "Our DFT code, r²SCAN+rVV10 relaxation, 2 runs (7 atoms): 14 s (147 k-points, 5 steps) and 17 s (36 k-points, 7 steps) on 4 vCPUs (Intel Xeon).", "Our DFT code, r²SCAN+rVV10 single point with band energies, 6 runs (7 atoms, 36 k-points): from 7 s (bands at 7 k-points) to 12 s (bands at 50 k-points) on 4 vCPUs (Intel Xeon), summing to 53 s.", "Our DFT code, r²SCAN+rVV10+SOC single point with band energies (7 atoms, 32 k-points, bands at 9 k-points): 17 s on 4 vCPUs (Intel Xeon).", "Together these used 8.7 vCPU-minutes."]}}